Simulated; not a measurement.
{"formula": "Ag2FeAlO4", "space_group": "P-3m1", "property": "lattice thermal conductivity", "of": {"temperature_K": 600}, "method": {"name": "the phonons' Boltzmann equation with three-phonon, four-phonon and isotope scattering but none by spins, and wave-like tunnelling between branches, on forces from r²SCAN+U", "program": "The DFT code, phono3py 4.13 and FourPhonon 1.3, with our own scripts for the force constants", "known_error": "In our test of r²SCAN near 300 K on 44 crystals that are bonded in three dimensions, it lay typically 13% above single crystals' measured values and 50% above polycrystals', and one in ten was off by a factor of 2. None of those was a metal or a magnet, or held hydrogen."}, "notes": ["The conductivity is a mean over directions, for the perfect lattice as it is at 0 K, whether or not that survives to this temperature.", "The force constants were fitted to the forces in 28 randomly displaced supercells, with Born charges found by perturbation theory with PBEsol+U, on the crystal as relaxed in that, with a U of 3.5 eV on Fe.", "The strongest bonds set the cubic forces' share, which says little of a loosely held atom.", "The carriers' medians are weighted by the heat that each mode carries, and that of the free path needn't be the product of the other two. These medians follow whichever modes still carry the heat, so more scattering can raise them.", "Branches are counted from the lowest at each wavevector.", "The phonons' mesh has 1,445 wavevectors, and a listed mode's share of the heat is that of all its equivalent wavevectors together. The modes nearest Γ also stand for the longer waves that the mesh misses, so their shares, and those of the lowest frequencies, depend on the mesh. The four-phonon rates are sampled at random, so the lifetime and share of a mode that is scattered mostly that way can be far off.", "Tunnelling between branches is in the conductivity, and is left out of the shares of the heat and of the medians.", "The crystal is taken as perfectly ordered, and any mixing of its elements on one kind of site, as in a solid solution, would usually lower the conductivity, and greatly if their masses differ widely.", "An element's sites are numbered in the order in which the structure lists them.", "The heat capacity and the diffusivity too are the vibrations' alone.", "Wavevectors q are in the reciprocal axes of the conventional cell.", "The remaining notes are on the crystal's structure and ground state.", "In our tests on oxides, the gap in r²SCAN with a U missed measured ones by 0.5 eV on average, and was about as often too wide as too narrow.", "r²SCAN+U can choose the wrong magnetic order, or give one to a crystal that really has none."], "values": {"conductivity_W_per_m_K": 11, "conductivity_by_axis_W_per_m_K": {"a": 11, "b": 11, "c": 11}, "isotopically_pure_conductivity_W_per_m_K": 11, "conductivity_in_100_nm_grains_W_per_m_K": 8.3, "conductivity_by_axis_within_one_100_nm_grain_W_per_m_K": {"a": 9.0, "b": 9.0, "c": 7.1}, "frequency_below_which_heat_is_carried_in_100_nm_grains_cm-1": {"50%": 127, "90%": 346}, "percent_of_heat_by_the_lowest_three_branches_in_100_nm_grains": 22, "lattice_thermal_diffusivity_mm2_per_s": 3.3, "isochoric_heat_capacity_MJ_per_m3_K": 3.29, "heat_carriers": {"median_free_path_nm": 17, "median_speed_km_per_s": 3.9, "median_lifetime_ps": 4.6, "percent_of_heat_capacity_that_carries_half_the_heat": 2.9}, "frequency_below_which_heat_is_carried_cm-1": {"50%": 106, "90%": 310}, "percent_of_heat_by_frequency_cm-1": {"0 to 50": 18, "50 to 100": 30, "100 to 150": 19, "150 to 200": 10, "200 to 250": 6, "250 to 300": 6, "300 to 350": 3, "350 to 400": 4, "over 400": 4}, "percent_of_heat_by_branch": {"1": 11, "2": 10, "3": 6, "4": 6, "5": 9, "6": 10, "7 to 24": 46}, "modes_that_carry_the_most_heat": [{"branch": 1, "at": "q = (1/17, 0, 0)", "equivalent_wavevectors": 6, "frequency_cm-1": 13, "speed_km_per_s": 1.8, "lifetime_ps": 260, "percent_of_heat": 3.2}, {"branch": 5, "at": "q = (0, 0, 1/5)", "equivalent_wavevectors": 2, "frequency_cm-1": 45, "speed_km_per_s": 8.4, "lifetime_ps": 44, "percent_of_heat": 2.5}, {"branch": 2, "at": "q = (1/17, 1/17, 1/5)", "equivalent_wavevectors": 12, "frequency_cm-1": 47, "speed_km_per_s": 5.4, "lifetime_ps": 13, "percent_of_heat": 1.8}, {"branch": 6, "at": "q = (1/17, 1/17, 2/5)", "equivalent_wavevectors": 12, "frequency_cm-1": 90, "speed_km_per_s": 6.2, "lifetime_ps": 11, "percent_of_heat": 1.7}, {"branch": 4, "at": "q = (0, 1/17, 1/5)", "equivalent_wavevectors": 6, "frequency_cm-1": 51, "speed_km_per_s": 5.4, "lifetime_ps": 16, "percent_of_heat": 1.3}, {"branch": 4, "at": "q = (1/17, 0, 1/5)", "equivalent_wavevectors": 6, "frequency_cm-1": 51, "speed_km_per_s": 5.7, "lifetime_ps": 12, "percent_of_heat": 1.1}, {"branch": 2, "at": "q = (0, 0, 1/5)", "equivalent_wavevectors": 2, "frequency_cm-1": 8, "speed_km_per_s": 1.6, "lifetime_ps": 490, "percent_of_heat": 0.9}, {"branch": 1, "at": "q = (0, 0, 1/5)", "equivalent_wavevectors": 2, "frequency_cm-1": 8, "speed_km_per_s": 1.6, "lifetime_ps": 490, "percent_of_heat": 0.9}], "heat_capacity_weighted_anharmonic_linewidth_percent_of_frequency": 3.1, "cubic_forces_at_classical_thermal_displacements_percent_of_harmonic": 22, "four_phonon_percent_of_heat_carrying_phonons_scattering": 19, "tunnelling_percent_of_conductivity": 4}, "structure": {"cell": {"a": 2.955, "c": 12.394}, "sites": [["Ag", "2d", "1/3", "2/3", 0.2543], ["Fe", "1a", 0, 0, 0], ["Al", "1b", 0, 0, 0.5], ["O", "2d", "1/3", "2/3", 0.0857], ["O", "2d", "1/3", "2/3", 0.4245]], "relaxed_in": "r²SCAN+U (U = 2.5 eV on Fe)", "starting_structure": "a calculated one from the Open Quantum Materials Database"}, "ground_state": {"method": "r²SCAN+U", "program": "dft", "energy_above_hull_meV_per_atom": 18, "magnetic_order": "antiferromagnetic"}, "notes_on_the_results": {"notes": ["The forces are those of the antiferromagnetic state that was calculated, at 0 K. Its spins then have less symmetry than the crystal, so the fit averages the force constants over their domains, and misses the harmonic forces by 2.0%. Heat that the spins carry is left out, and so is their scattering of phonons. That scattering would lower the lattice's part, above all where the spins are disordered. In our test at 300 K, MnF₂, MnO and MnTe, and NiO and Fe₂O₃ with a U, came out at 0.7 to 1.4 times their measured conductivities, but Cr₂O₃ at 3.4 times.", "The conductivity would be 48% higher without four-phonon scattering, and 2% lower in the relaxation-time approximation. The rise without four-phonon scattering is more than those collisions' share suggests, partly since it rests on modes with little other scattering, which are sampled coarsely.", "Our own correction for the longest sound waves, which phono3py's mesh samples poorly, gives 5% of the conductivity.", "The grains' walls are taken to scatter every phonon. The conductivity in grains includes 0.42 W/(m K) of tunnelling, which was calculated again with the walls' scattering added to the modes' widths. The values by axis within one grain include tunnelling.", "Tunnelling isn't calculated again for the mean values without four-phonon scattering and with one isotope of each element, but is held at 0.42 W/(m K).", "By the fitted force constants, the lowest optical mode at Γ is 39 cm⁻¹, moving the atoms mostly perpendicular to c, with 41% of its kinetic energy on O (20% on O1 and 20% on O2), 39% on Fe and 18% on Al; and the lowest mode of the waves that double the cell, at A, is 21 cm⁻¹, moving the atoms mostly perpendicular to c, with 40% of its kinetic energy on Ag, 38% on Fe and 21% on O (21% on O1). Under 40 cm⁻¹ the fit can be off by tens of cm⁻¹, and can hide a weak instability. A mode can be low because its atoms are heavy, so these shares needn't show which atom is held most loosely.", "A separate calculation of its harmonic spectrum, by frozen waves, found no imaginary mode at its own wavevectors."]}, "run_times": {"this_property": ["Drawing of randomly displaced supercells: 2 s on 4 vCPUs (AMD EPYC).", "r²SCAN+U single point, 32 runs (spin-polarised): from 40 s (96 atoms, 2×2×2 k-mesh) to 2.9 min (160 atoms, 2×2×2 k-mesh) on 16 vCPUs (AMD EPYC), summing to 58 min.", "PBEsol+U single point (32 atoms, 24 k-points, spin-polarised): 19 s on 4 vCPUs (AMD EPYC).", "PBEsol+U single point (32 atoms, 108 k-points, spin-polarised): 19 s on 16 vCPUs (AMD EPYC).", "PBEsol+U relaxation (32 atoms, 24 k-points, spin-polarised, 5 steps): 10 s on 16 vCPUs (AMD EPYC).", "PBEsol+U single point with band energies, 3 runs (32 atoms, 108 k-points, spin-polarised): from 22 s (bands at 17 k-points) to 35 s (bands at 69 k-points) on 16 vCPUs (AMD EPYC), summing to 87 s.", "PBEsol+U DFPT permittivity and Born charges with their ground state (32 atoms, 72 k-points, further k-points of its own for the field's response, spin-polarised): 3.1 min on 16 vCPUs (AMD EPYC).", "phono3py and FourPhonon, phonon Boltzmann transport with three-phonon scattering and randomly sampled four-phonon processes, after a fit of force constants to given forces (8 atoms, 1,445 three-phonon q-points): 6.2 min on 16 vCPUs (AMD EPYC).", "Together these used 18 vCPU-hours."]}}